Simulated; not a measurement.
{"material": "AlN with Mg on 12.5% of the cation sites and Hf on 12.5% of the cation sites, with the dopants in quasi-random arrangement 3, stress-free", "series": ["AlN with 6 Mg on cation sites and 6 Hf on cation sites, in a cell of 48 formula units, stress-free: the dopants' arrangement changes", "AlN with n Mg on cation sites and n Hf on cation sites, in a cell of 48 formula units, with the dopants in quasi-random arrangement 3, stress-free: the number n changes"], "method": "Plane-wave PAW DFT in our DFT code, with static nuclei, in a neutral periodic cell of 48 formula units, Al36Mg6Hf6N48. Structures were searched with the learned potential PET-MAD, which also proposed the steps, and relaxed on r²SCAN+rVV10's forces at the k-point (¼, ¼, ¼). Values in r²SCAN, PBEsol and LDA are each relaxed again in that functional, on its own lattice, and HSE06's are single points on the r²SCAN+rVV10 structures. Energies, gaps and charges are taken on four k-points that include Γ, after a search for lower electronic states, which also tries spin in the main method, and in the others if the gap is narrow. A gap is between the last filled and the first empty level there, a defect's included. The smooth cutoff is centred at 570 eV, or 510 eV in HSE06. The cell's size and c/a are free, and it keeps its hexagonal shape. The cations are in one fixed quasi-random arrangement. Coordinations are Hoppe's effective ones, with their weighted bond lengths. The dopants' and vacancies' sites aren't searched again in the reversed state, so it can differ in energy. Uniform reversal is a climbing elastic band on which the columns of atoms along c are held in step. The atoms are otherwise free. A barrier is its top over the starting state. That top wasn't tested for a second unstable direction, so a lower way may lie beside it. The polarisation is half the charge that a reversal moves along c, by Berry phases. Those phases, and the images' and the reversed state's energies, are at (¼, ¼, ¼). The steepest slope is the field along c at which the band's own path would run downhill throughout. Nothing is relaxed in a field, so it only estimates the intrinsic coercive field. Real films switch by nuclei and moving walls, at lower fields. The free path holds no atoms, and its barrier depends on the cell's size. It was searched with PET-MAD, on which its way between the saddles rests. The other methods have only the saddle that is highest in the main one.", "known_errors": ["The checks against measurements give mean differences, for r²SCAN+rVV10 unless another method is named. Our marks were set beforehand. A value's is in brackets, and changes between compositions or stresses have to be within 50% of their size, with 80% going the right way.", "The polarisation, against the remanent one of AlScN, AlBN, AlYN, AlGdN, GaScN and ZnMgO films: 7% off on 15 values (mark 10%); the changes are 37% off; 6 of 6 go the right way. This met our marks.", "The steepest slope of a uniform reversal's energy against its polarisation, in stress-free cells, against alloy films' coercive fields: 4.0 times as large on 9 values (mark 50%). This missed our marks. In clamped AlScN it's 6 times. Films switch by nuclei and moving walls.", "That slope's relative changes, against those of coercive fields: the changes are 39% off; 12 of 14 go the right way. This met our marks.", "Barriers have no measured values. Other dopants weren't checked, nor the effects of vacancies.", "VASP's r²SCAN+rVV10 differs by 1% on 6 barriers (of 228 meV per formula unit on average).", "In undoped crystals, on 24 barriers (of 409 meV per formula unit on average), the differences from the RPA are 3% for r²SCAN+rVV10, 4% for r²SCAN, 8% for PBEsol, 4% for LDA and 2% for HSE06.", "The free path is searched twice, the second time harder, and the lower sound one is kept. ", "Our DFT code warns that the Berry phases' mesh is coarse, but 2×2×4 k-points changed 7 polarisations by 0.2% at most.", "Another quasi-random arrangement of the dopants changed 12 uniform barriers by 4% on average, and 19 meV per formula unit at most."], "starting_state": {"r²SCAN+rVV10": {"a_A": 3.202, "c_A": 5.018, "c_over_a": 1.567, "mean_u": 0.3875, "least_and_most_buckling_of_a_column_A": [0.4, 0.64], "volume_per_cation_site_A3": 22.28, "by_element": {"Al": {"coordination": 4.0, "bond_A": 1.902, "bader_charge_e": 2.5}, "Mg": {"coordination": 4.0, "bond_A": 2.047, "bader_charge_e": 1.69}, "Hf": {"coordination": 4.0, "bond_A": 2.033, "bader_charge_e": 2.32}, "N": {"coordination": 3.9, "bond_A": 1.928, "bader_charge_e": -2.37}}}, "gap_eV": {"r²SCAN+rVV10": 3.17, "HSE06": 3.97}}, "uniform_reversal": {"by the layered hexagonal structure": {"motion": "Each buckled layer flattens, and buckles the other way.", "barrier_meV_per_formula_unit": {"r²SCAN+rVV10": 121.4, "r²SCAN": 130.3, "PBEsol": 94.9, "LDA": 91.5, "HSE06": 119.6}, "polarisation_uC_per_cm2": {"r²SCAN+rVV10": 120.7, "r²SCAN": 120.8, "PBEsol": 119.4, "LDA": 121.0}, "steepest_slope_as_a_field_there_and_back_MV_per_cm": {"r²SCAN+rVV10": [17.2, 16.2], "r²SCAN": [18.2, 17.1], "PBEsol": [14.2, 13.2], "LDA": [14.1, 13.1]}, "reversed_state's_energy_meV_per_formula_unit": {"r²SCAN+rVV10": 4.1, "r²SCAN": 4.1, "PBEsol": 3.9, "LDA": 4.0}, "r²SCAN+rVV10": {"anions'_mean_travel_against_the_cations_A": 1.126, "effective_charge_of_an_anion_over_that_travel_e": -2.98, "images": {"charge_switched_uC_per_cm2": [0.0, 8.3, 19.6, 35.9, 58.2, 87.2, 122.4, 152.9, 181.8, 204.4, 221.0, 232.7, 241.3], "energy_meV_per_formula_unit": [0.0, 9.7, 35.3, 72.3, 107.1, 121.3, 115.4, 119.4, 106.4, 73.7, 38.3, 13.4, 4.1], "largest_force_left_eV_per_A": 0.07}}, "top": {"r²SCAN+rVV10": {"a_A": 3.355, "c_A": 4.35, "c_over_a": 1.297, "mean_u": 0.4703, "least_and_most_buckling_of_a_column_A": [0.1, 0.15], "volume_per_cation_site_A3": 21.21, "by_element": {"Al": {"coordination": 4.2, "bond_A": 1.94, "bader_charge_e": 2.52}, "Mg": {"coordination": 4.6, "bond_A": 2.079, "bader_charge_e": 1.71}, "Hf": {"coordination": 4.6, "bond_A": 2.071, "bader_charge_e": 2.34}, "N": {"coordination": 4.2, "bond_A": 1.967, "bader_charge_e": -2.39}}}, "gap_eV": {"r²SCAN+rVV10": 2.4, "HSE06": 3.17}}}}, "lowest_free_path_found": {"search": "PET-MAD relaxed 10 paths, towards 1 reversed state. The one that was kept, by its r²SCAN+rVV10 top, began as the route by the layered hexagonal structure, taken by single columns. It has 22 high summits in PET-MAD, of which r²SCAN+rVV10 refined 1.", "barrier_meV_per_formula_unit": {"r²SCAN+rVV10": 67.8, "r²SCAN": 65.4, "PBEsol": 64.8, "LDA": 67.3, "HSE06": 63.2}, "r²SCAN+rVV10": {"barrier_eV_per_cell": 3.25, "barrier_over_the_lowest_uniform_one": 0.56, "columns_at_the_top": {"under a fifth of the way": 8, "on their way": 1, "over four fifths of the way": 15}}, "top": {"r²SCAN+rVV10": {"a_A": 3.22, "c_A": 5.021, "c_over_a": 1.559, "mean_u": 0.5395, "least_and_most_buckling_of_a_column_A": [-0.62, 0.64], "volume_per_cation_site_A3": 22.54, "by_element": {"Al": {"coordination": 3.9, "bond_A": 1.897, "bader_charge_e": 2.5}, "Mg": {"coordination": 4.0, "bond_A": 2.049, "bader_charge_e": 1.7}, "Hf": {"coordination": 4.0, "bond_A": 2.045, "bader_charge_e": 2.34}, "N": {"coordination": 3.8, "bond_A": 1.924, "bader_charge_e": -2.38}}}, "gap_eV": {"r²SCAN+rVV10": 2.89, "HSE06": 3.71}}}, "changes": {"from": "AlN with Mg on 12.5% of the cation sites and Hf on 12.5% of the cation sites, stress-free", "the barrier to uniform reversal by the layered hexagonal structure, in meV per formula unit": {"r²SCAN+rVV10": 5.0, "r²SCAN": 4.9, "PBEsol": 5.1, "LDA": 5.7, "HSE06": 4.5, "methods_agree_on_the_sign": "yes"}, "the barrier on the lowest free path found, in meV per formula unit": {"r²SCAN+rVV10": 1.6, "r²SCAN": 2.0, "PBEsol": 1.7, "LDA": 1.5, "HSE06": 0.6, "methods_agree_on_the_sign": "too close to tell"}, "the polarisation that reverses by the layered hexagonal structure, in μC/cm²": {"r²SCAN+rVV10": 2.0, "r²SCAN": 1.8, "PBEsol": 2.0, "LDA": 2.3, "methods_agree_on_the_sign": "yes"}}, "r²SCAN+rVV10_structure_at_the_top_by_the_layered_hexagonal_structure": {"cell_A": [[10.066, 0.0, 0.0], [0.0, 11.623, 0.0], [0.0, 0.0, 8.701]], "fractional_positions": {"Al": "0.9995 0.0016 0.9853; 0.1635 0.2463 0.9764; 0.0027 0.1629 0.2315; 0.1695 0.4044 0.2304; 0.9974 0.9996 0.4739; 0.1645 0.2497 0.4834; 0.0031 0.1622 0.7278; 0.1666 0.4095 0.7299; 0.0055 0.4949 0.9628; 0.0053 0.4976 0.4966; 0.1621 0.7481 0.4932; 0.9978 0.6667 0.7368; 0.1638 0.9224 0.7391; 0.3317 0.0075 0.9853; 0.5006 0.2501 0.9844; 0.3346 0.1739 0.2208; 0.4933 0.4140 0.2410; 0.5018 0.2498 0.4749; 0.3342 0.1702 0.7379; 0.4932 0.4093 0.7179; 0.3271 0.4901 0.9686; 0.5086 0.9244 0.2357; 0.3270 0.4946 0.4913; 0.3300 0.6632 0.7296; 0.5029 0.9266 0.7229; 0.8364 0.2435 0.9698; 0.6733 0.0063 0.4794; 0.8353 0.2428 0.4900; 0.6642 0.1681 0.7298; 0.8374 0.4102 0.7279; 0.8365 0.7563 0.9683; 0.6667 0.6714 0.2550; 0.8292 0.9212 0.2342; 0.6637 0.4973 0.4909; 0.6715 0.6708 0.7053; 0.8363 0.9209 0.7258", "Mg": "0.1650 0.7552 0.9651; 0.1643 0.9218 0.2163; 0.4985 0.7521 0.4875; 0.6726 0.0060 0.9794; 0.6664 0.1653 0.2273; 0.8382 0.7551 0.4876", "Hf": "0.9969 0.6648 0.2225; 0.3287 0.0043 0.4706; 0.5026 0.7574 0.9674; 0.3334 0.6603 0.2325; 0.8352 0.4114 0.2322; 0.6616 0.4998 0.9642", "N": "0.9892 0.0051 0.2185; 0.1650 0.2453 0.2117; 0.0028 0.1679 0.4678; 0.1641 0.4127 0.4690; 0.0021 0.0018 0.7082; 0.1676 0.2474 0.7167; 0.0008 0.1655 0.9603; 0.1651 0.4105 0.9596; 0.0135 0.4880 0.2075; 0.1674 0.7496 0.2138; 0.0087 0.6559 0.4677; 0.1576 0.9089 0.4683; 0.0013 0.4960 0.7206; 0.1655 0.7498 0.7178; 0.9905 0.6566 0.9631; 0.1682 0.9323 0.9604; 0.3465 0.0096 0.2142; 0.4933 0.2580 0.2178; 0.3309 0.1810 0.4597; 0.4974 0.4182 0.4727; 0.3320 0.0070 0.7152; 0.4957 0.2487 0.7089; 0.3335 0.1718 0.9678; 0.4872 0.4109 0.9548; 0.3293 0.4842 0.2122; 0.5078 0.7563 0.2149; 0.3217 0.6573 0.4717; 0.5075 0.9254 0.4707; 0.3291 0.4956 0.7159; 0.4977 0.7511 0.7175; 0.3369 0.6521 0.9609; 0.4896 0.9282 0.9555; 0.6682 0.9941 0.2223; 0.8461 0.2450 0.2109; 0.6683 0.1731 0.4753; 0.8353 0.4150 0.4734; 0.6689 0.0034 0.7086; 0.8389 0.2487 0.7163; 0.6663 0.1833 0.9542; 0.8412 0.4114 0.9598; 0.6529 0.5049 0.2156; 0.8216 0.7542 0.2060; 0.6683 0.6555 0.4751; 0.8342 0.9267 0.4688; 0.6669 0.4938 0.7140; 0.8366 0.7508 0.7220; 0.6776 0.6716 0.9511; 0.8467 0.9148 0.9583"}}, "run_times": ["one route's r²SCAN+rVV10 relaxations and elastic bands in our DFT code, with starts and steps from PET-MAD (96 atoms): 763 s on 8 vCPUs (AMD EPYC 9755).", "a search for paths with PET-MAD, and its r²SCAN+rVV10 saddles in our DFT code, 2 runs (96 atoms): 1,751 to 5,084 s each on 16 vCPUs (Intel Xeon 6975P-C).", "r²SCAN+rVV10 single points in our DFT code, with a search for lower electronic states and Bader charges (96 atoms): 680 s on 8 vCPUs (AMD EPYC 9755).", "the phases, bands and saddle relaxed again in r²SCAN, in our DFT code, with steps from PET-MAD (96 atoms): 599 s on 8 vCPUs (AMD EPYC 9755).", "r²SCAN single points in our DFT code, with a search for lower electronic states (96 atoms): 303 s on 8 vCPUs (AMD EPYC 9755).", "the phases, bands and saddle relaxed again in PBEsol, in our DFT code, with steps from PET-MAD (96 atoms): 347 s on 8 vCPUs (AMD EPYC 9755).", "PBEsol single points in our DFT code, with a search for lower electronic states (96 atoms): 91 s on 8 vCPUs (AMD EPYC 9755).", "the phases, bands and saddle relaxed again in LDA, in our DFT code, with steps from PET-MAD (96 atoms): 328 s on 8 vCPUs (AMD EPYC 9755).", "LDA single points in our DFT code, with a search for lower electronic states (96 atoms): 86 s on 8 vCPUs (AMD EPYC 9755).", "HSE06 single points in our DFT code, with a search for lower electronic states (96 atoms): 37 s on one H100.", "r²SCAN+rVV10 single points in our DFT code, with a search for lower electronic states and Berry phases (96 atoms): 547 s on 8 vCPUs (AMD EPYC 9755).", "r²SCAN single points in our DFT code, with a search for lower electronic states and Berry phases (96 atoms): 531 s on 8 vCPUs (AMD EPYC 9755).", "PBEsol single points in our DFT code, with a search for lower electronic states and Berry phases (96 atoms): 134 s on 8 vCPUs (AMD EPYC 9755).", "LDA single points in our DFT code, with a search for lower electronic states and Berry phases (96 atoms): 98 s on 8 vCPUs (AMD EPYC 9755)."]}